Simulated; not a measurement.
{"formula": "ZnO", "space_group": "P6_3mc", "property": "the optical frequencies, with the atoms that move in each", "method": {"name": "lattice dynamics at Γ, starting from the crystal as relaxed in optB88-vdW", "program": "VASP 6.6.1", "run_in": "optB88-vdW", "as_run": ["VASP calculated the vibrations at Γ from displacements in optB88-vdW, for the relaxed crystal."], "in_general": "The harmonic frequencies at the zone centre of the primitive cell are calculated in the ground state's own method and magnetic order, for a metal or an insulator. They leave out the longitudinal shift, anharmonicity and the rest of the zone, so they can't show that a crystal is stable. Against 15 or more crystals' measurements, r²SCAN's and HSE06's highest frequency was typically 2 or 3% off, more if soft. Our DFT code gives the force constants, or VASP the forces on displaced atoms, from which our own scripts take them. The scripts impose the crystal's symmetry and the acoustic sum rule, and find the modes."}, "notes": ["VASP calculated the vibrations at Γ from displacements in optB88-vdW, for the relaxed crystal."], "structure": {"cell": {"a": 3.262, "c": 5.278}, "sites": [["Zn", "2b", "1/3", "2/3", 0], ["O", "2b", "1/3", "2/3", 0.3783]], "relaxed_in": "optB88-vdW", "starting_structure": "a measured one from the Crystallography Open Database"}, "values": {"lowest_optical_vibration_at_Γ_in_cm⁻¹": 89, "highest_vibration_at_Γ_without_the_longitudinal_shift_in_cm⁻¹": 521}, "notes_on_the_results": {"notes": ["Optical vibrations at Γ in cm⁻¹, each with the element that has the largest share of its kinetic energy: 89 (×2, 86% Zn), 252 (99% Zn), 360 (80% O), 378 (×2, 80% O), 409 (×2, 86% O), 521 (99% O). In a polar crystal these are the transverse frequencies.", "Each element's frequency in cm⁻¹, if one of its atoms moved in every primitive cell, all in step, with the other atoms held, as a root mean square over sites and directions: Zn 187 and O 386. That leaves out the forces between an atom and its own copies, the nearest 3.3 Å away, so an atom that moved alone could be far faster. The root mean square of all the frequencies at Γ, with the three acoustic ones as zero, is 303 cm⁻¹."]}, "run_times": {"this_calculation": ["VASP, optB88-vdW forces in one displaced cell for Γ phonons, 4 runs (4 atoms, 600 k-points): 62 to 85 s each on 16 vCPUs, summing to 4.9 min."]}}